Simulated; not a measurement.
{"formula": "TlScI4", "space_group": "C2/m", "property": "electric field gradients and quadrupole couplings", "method": {"name": "r²SCAN+rVV10", "program": "dft", "known_error": "In our tests on 74 crystals, 83 quadrupole couplings of various elements lay typically 10% from the measured ones, and within 25% four times in five, though small ones can be far off."}, "notes": ["The gradients are for atoms at rest. Vzz is the tensor's principal value of largest size. A coupling is the size of eQVzz/h, for the isotope's tabulated quadrupole moment Q (Stone, IAEA, INDC(NDS)-0833, 2021). A site's number counts its element's sites in the structure's order.", "Spin–orbit coupling is left out, which can move the gradients at and beside Tl and I. In our tests it moved some heavy elements' by next to nothing, and Bi's in Bi₂Se₃ by over half.", "We haven't compared a gradient at Tl with measurement, so the known error doesn't cover it.", "The remaining notes are on the crystal's structure and ground state.", "The gap of a halide in r²SCAN+rVV10 is typically 25 to 35% too narrow, by our tests.", "With spin–orbit coupling a gap in r²SCAN+rVV10 is usually too narrow, so it needn't be nearer the real one than the gap without."], "caution": "Some of these results are doubtful; see the notes after them.", "structure": {"cell": {"a": 13.691, "b": 4.237, "c": 8.515, "beta": 104.94}, "sites": [["Tl", "2a", 0, 0, 0], ["Sc", "2d", 0, 0.5, 0.5], ["I", "4i", 0.1219, 0, 0.4065], ["I", "4i", 0.3644, 0, 0.1844]], "relaxed_in": "r²SCAN+rVV10", "starting_structure": "a calculated one from the Alexandria database"}, "values": {"sites": {"Tl": {"Vzz_1e21_V_per_m2": -8.84, "asymmetry": 0.43}, "Sc": {"Vzz_1e21_V_per_m2": -2.72, "asymmetry": 0.15, "isotope": "45Sc", "quadrupole_coupling_size_MHz": 14.5, "highest_NQR_line_MHz": 3.1}, "I1": {"Vzz_1e21_V_per_m2": -18.2, "asymmetry": 0.43, "Vzz_axis": "at 85° to its shortest bond (to Sc)", "isotope": "127I", "quadrupole_coupling_size_MHz": 303, "highest_NQR_line_MHz": 87.9}, "I2": {"Vzz_1e21_V_per_m2": 13.2, "asymmetry": 0.97, "Vzz_axis": "towards a neighbouring Sc", "isotope": "127I", "quadrupole_coupling_size_MHz": 219, "highest_NQR_line_MHz": 58.4}}}, "ground_state": {"method": "r²SCAN+rVV10", "program": "dft", "energy_above_hull_meV_per_atom": 46, "magnetic_order": "none"}, "notes_on_the_results": {"notes": ["By Löwdin's projections, I1's p orbital along the axis of Vzz holds 1.81 electrons, and the two across it 1.74 each on average; I2's p orbital along the axis of Vzz holds 1.72 electrons, and the two across it 1.80 each on average. These counts move charge from anions to cations, so they compare only between sites with like neighbours, and to about 0.03 electron. In our tests an imbalance of under 0.2 electron followed the gradient poorly.", "Where the asymmetry is near 1, Vzz's sign and axis say little."]}, "run_times": {"this_property": ["r²SCAN+rVV10 single point with electric field gradients (6 atoms, 200 k-points): 33 s on 4 vCPUs (Intel Xeon).", "r²SCAN+rVV10 single point (6 atoms, 200 k-points): 45 s on 4 vCPUs (Intel Xeon).", "Together these used 5.2 vCPU-minutes."]}}